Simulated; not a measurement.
{"formula": "La2Y2CBi2", "space_group": "I4/mmm", "property": "plasma frequency and Fermi velocity", "method": {"name": "r²SCAN+rVV10", "program": "The DFT code and BoltzTraP2 26.3.1", "known_error": "In our tests on 28 metals, its plasma frequencies missed the measured ones by 13% in the median and were mostly too high, most of all in the magnets Fe and FeSn, at 1.7 and 2.6 times the measured."}, "notes": ["BoltzTraP2 interpolated the bands from 264 irreducible k-points. The sums over the Fermi surface are at 300 K, without spin–orbit coupling. The plasma frequency is Drude's, unscreened. All electrons are taken to have one mean free path λ, which isn't calculated. Correlations that make electrons heavier are left out.", "These are the figures of the magnetic order that is given, and can change much with that order."], "caution": "The crystal's structure or ground state is in some doubt; see the notes after the results.", "values": {"plasma_frequency_eV": 2.62, "rms_fermi_velocity_1e5_m_per_s": 3.08, "resistivity_times_mean_free_path_1e-16_ohm_m2": 25.4, "lowest_plasma_frequency_eV": 2.32, "highest_plasma_frequency_eV": 2.75, "resistivity_times_mean_free_path_along_best_axis_1e-16_ohm_m2": 23.2, "resistivity_times_mean_free_path_along_worst_axis_1e-16_ohm_m2": 31.3, "spin_polarisation_of_current_percent": 17}, "structure": {"cell": {"a": 4.866, "c": 16.763}, "sites": [["La", "4e", 0, 0, 0.1609], ["Y", "4c", 0, 0.5, 0], ["C", "2a", 0, 0, 0], ["Bi", "4e", 0, 0, 0.3645]], "relaxed_in": "r²SCAN+rVV10", "starting_structure": "a calculated one from the Alexandria database"}, "ground_state": {"method": "r²SCAN+rVV10", "program": "dft", "energy_above_hull_meV_per_atom": 0, "magnetic_order": "ferromagnetic", "kind_of_order_is_decided_in_this_method": false}, "notes_on_the_results": {"notes": ["The plasma frequency is 2.75 eV in the ab plane and 2.32 along c, with a root mean square of 2.62.", "The resistivity times λ is 23.2 × 10⁻¹⁶ Ω m² in the ab plane and 31.3 along c, with a harmonic mean of 25.4.", "The mean plasma frequency is 2.00 eV for the majority spin and 1.69 eV for the minority spin, which add in squares. In these sums the two spins have 0.49 and 0.30 states per eV and atom, with root-mean-square velocities of 2.99 and 3.21 × 10⁵ m/s. With one relaxation time, the current's spin polarisation is 17%, in favour of the majority spin.", "The remaining notes are on the crystal's structure and ground state.", "The magnetic order is undecided, since the lowest states are too close to rank with confidence. DFT often gives a metal weak moments that the real one lacks, so this one's may not be real."]}, "run_times": {"this_property": ["r²SCAN+rVV10 single point with band energies, 5 runs (7 atoms, 400 k-points, spin-polarised): from 15 s (bands at 46 k-points) to 27 s (bands at 320 k-points) on 16 vCPUs (AMD EPYC), summing to 1.7 min.", "BoltzTraP2, band interpolation and Boltzmann transport, 3 runs (7 atoms, 11 bands): from 4 s (46 irreducible k-points) to 6 s (264 irreducible k-points) on 4 vCPUs (AMD EPYC), summing to 14 s.", "Together these used 28 vCPU-minutes."]}}